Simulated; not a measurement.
{"formula": "La3Au3Sb4", "space_group": "I-43d", "property": "second-order optical susceptibility", "method": {"name": "r²SCAN perturbation theory to third order, for the electrons at low frequency with the ions held, on the structure from r²SCAN+rVV10", "program": "The DFT code, with our own scripts for the figures over directions", "known_error": "In our tests on CdTe, ZnGeP₂, GaAs and ZnO, whose gaps in r²SCAN are under 1.5 eV, the largest entries were 1.2, 1.2, 1.35 and 3.2 times those measured with infrared light (ZnO's by Zu et al., arXiv:2304.14532), and a smaller entry was far rougher."}, "notes": ["The response has local fields but no excitons, and keeps r²SCAN's own gap, which is about 0.8 eV on its k-mesh, though a mesh can miss the band edges.", "d is half of χ⁽²⁾, in Voigt's notation with x, y and z along a, b and c. Symmetry, and Kleinman's at low frequency, gives the entries that aren't listed, and all change sign in the inverted crystal.", "A powder's d is Kurtz and Perry's root mean square over orientations, which ignores phase matching. The largest d is a size, without its sign.", "A direction in square brackets is a lattice vector's.", "The values leave out spin–orbit coupling.", "The remaining notes are on the crystal's structure and ground state.", "Without spin–orbit coupling, a narrow gap in r²SCAN+rVV10 of a compound of Sb, Te, Hg or Tl can be too wide as well as too narrow.", "With spin–orbit coupling a gap in r²SCAN+rVV10 is usually too narrow, so it needn't be nearer the real one than the gap without."], "caution": "The crystal's structure or ground state is in some doubt; see the notes after the results.", "values": {"powder_d_pm_per_V": 23.9, "largest_d_with_pump_and_harmonic_polarised_alike_pm_per_V": 32.7, "light_polarised_for_that_d": "along [111]", "d_pm_per_V": {"d14": 28.3}, "refractive_index": 4.756, "miller_ratio_pm_per_V": 0.002}, "structure": {"cell": {"a": 10.158}, "sites": [["La", "12a", 0.375, 0, 0.25], ["Au", "12b", 0.875, 0, 0.25], ["Sb", "16c", 0.0846, 0.0846, 0.0846]], "relaxed_in": "r²SCAN+rVV10", "starting_structure": "a calculated one from the Materials Project"}, "ground_state": {"method": "r²SCAN+rVV10", "program": "dft", "energy_above_hull_meV_per_atom": 0, "magnetic_order": "none"}, "notes_on_the_results": {"notes": ["Miller's ratio is the powder's d over the cube of the mean linear susceptibility. The run bounds its own numerical error at 0.05 pm/V in an entry of d.", "The remaining notes are on the crystal's structure and ground state.", "The ground state's band edges weren't searched for again with spin–orbit coupling, so its gap with that may be too wide."]}, "run_times": {"this_property": ["r²SCAN DFPT Raman tensors and χ⁽²⁾ with their ground state (20 atoms, 3×3×3 k-mesh, 5×5×5 k-mesh for the density and further k-points of its own for the field's response): 16 min on 16 vCPUs (Intel Xeon)."]}}